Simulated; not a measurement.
{"formula": "TlInVBr6", "space_group": "P-31c", "property": "band gap", "method": {"name": "HSE06, without phonons or spin–orbit coupling, but for the values that name the coupling", "program": "dft", "known_error": "In our tests on 44 magnetic insulators of 3d metals, HSE06 missed the measured gap, mostly an edge of absorption, by 0.7 eV on average, and was usually too wide."}, "notes": ["Whether the gap is direct is judged in the zone of the magnetic cell, which is twice as large as the crystal's primitive cell and folds its bands.", "Excitations within a partly filled d shell can absorb light far below this gap.", "That is with the moments along c, and is only an estimate, since a magnet's band edges may be other states in the two methods.", "The remaining notes are on the crystal's structure and ground state.", "r²SCAN+U+rVV10 can choose the wrong magnetic order, or give one to a crystal that really has none."], "values": {"band_gap_eV": 2.55, "gap_type": "indirect", "least_direct_gap_eV": 2.61, "band_gap_with_spin_orbit_eV": 2.53, "sizes_of_the_largest_moments_within_atomic_spheres_μB": {"V": 2.57}}, "structure": {"cell": {"a": 6.884, "c": 14.232}, "sites": [["Tl", "2b", 0, 0, 0], ["In", "2c", "1/3", "2/3", 0.25], ["V", "2d", "2/3", "1/3", 0.25], ["Br", "12i", 0.0056, 0.3713, 0.6423]], "relaxed_in": "r²SCAN+U+rVV10 (U = 1 eV on V)", "starting_structure": "a calculated one from the Alexandria database"}, "ground_state": {"method": "r²SCAN+U+rVV10", "program": "dft", "energy_above_hull_meV_per_atom": 28, "band_gap_eV": 1.88, "band_gap_with_spin_orbit_eV": 1.86, "magnetic_order": "antiferromagnetic"}, "notes_on_the_results": {"notes": ["The gap with spin–orbit coupling is HSE06's, less the 0.02 eV that the coupling takes from the gap in r²SCAN+U+rVV10 on this structure."]}, "run_times": {"this_property": ["HSE06 single point with band energies (36 atoms, 4 k-points, bands at 7 k-points, spin-polarised): 3.3 min on 32 vCPUs (Intel Xeon)."]}}